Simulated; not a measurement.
{"formula": "CoO2", "space_group": "P-3m1", "property": "electronic permittivity and Born charges", "method": {"name": "HSE06 perturbation theory, with the ions held, on the structure from r²SCAN+U+rVV10 (U = 2.3 eV on Co), in its magnetic order and averaged over that order's domains", "program": "dft", "known_error": "In our tests of HSE06 on 15 magnetic insulators, beside four in which it gave no value or didn't finish, the electronic permittivity was typically 6% from the measured one, and no crystal's mean error was much over 10%, except in two compounds of Eu, whose values were 20 and 51% too high, but no tested crystal was made of layers or chains."}, "notes": ["The indices and the reflectance, at normal incidence, hold well below the gap and above the vibrations, and the polarisability is by Clausius and Mossotti's relation. A single permittivity is a mean over directions, and the single index and the reflectance follow from the mean electronic permittivity. The principal indices are listed lowest first, and the birefringence is their spread.", "Tensors have x along a and y in the plane of a and b, and a Born tensor is that of the atom at its site's listed position, with a row for each direction of the field.", "The structure's stability wasn't tested in HSE06.", "The remaining notes are on the crystal's structure and ground state.", "A real form can lie above another if it is made at high pressure or temperature. DFT can also misrank two forms, as r²SCAN puts rutile above anatase, and hcp Co above bcc.", "In our tests on oxides, the gap in r²SCAN with a U missed measured ones by 0.5 eV on average, and was about as often too wide as too narrow.", "r²SCAN+U+rVV10 can choose the wrong magnetic order, or give one to a crystal that really has none."], "caution": "Some of these results are doubtful; see the notes after them.", "values": {"electronic_permittivity": 8.28, "refractive_index": 2.88, "principal_refractive_indices": [1.82, 3.282, 3.282], "birefringence": 1.462, "reflectance_below_the_gap": 0.235, "electronic_polarisability_Å3_per_formula_unit": 5.0, "electronic_permittivity_tensor": [[10.8, 0, 0], [0, 10.8, 0], [0, 0, 3.31]], "born_charges_e": [{"site": "Co", "mean": 3.92, "tensor": [[5.31, 0, 0], [0, 5.31, 0], [0, 0, 1.12]]}, {"site": "O", "mean": -1.96, "tensor": [[-2.66, 0, 0], [0, -2.66, 0], [0, 0, -0.56]]}]}, "structure": {"cell": {"a": 2.803, "c": 4.345}, "sites": [["Co", "1a", 0, 0, 0], ["O", "2d", "1/3", "2/3", 0.2145]], "relaxed_in": "r²SCAN+U+rVV10 (U = 2.3 eV on Co)", "starting_structure": "a calculated one from the Materials Project"}, "ground_state": {"method": "r²SCAN+U+rVV10", "program": "dft", "energy_above_hull_meV_per_atom": 201, "magnetic_order": "antiferromagnetic", "kind_of_order_is_decided_in_this_method": false}, "notes_on_the_results": {"notes": ["Those differ slightly, which adds to the error of any difference between the runs, and can by itself fail a check.", "The field's first k-mesh was too coarse, so HSE06's response is from a finer one.", "Where the gap without exact exchange is narrow or closed, as it is here, HSE06's electronic permittivity can be far off.", "The remaining notes are on the crystal's structure and ground state.", "Another structure of this formula, one from our own calculations in space group Pnnm, lies 86 meV per atom below the crystal.", "The magnetic order is undecided, since the states that were compared may fill their orbitals differently.", "In its magnetic order, a distortion strains the crystal by up to 0.9%, which is averaged out in the structure that is given."]}, "run_times": {"this_property": ["HSE06 single point (6 atoms, 64 k-points, spin-polarised): 87 s on 16 vCPUs (AMD EPYC).", "HSE06 DFPT permittivity and Born charges with their ground state (6 atoms, 64 k-points, spin-polarised): 6.9 min on 16 vCPUs (AMD EPYC).", "PBEsol+U single point, 5 runs (6 atoms, spin-polarised): from 4 s (96 k-points, light settings) to 12 s (648 k-points) on 4 vCPUs, summing to 36 s.", "PBEsol+U search for the lowest filling of the orbitals, 2 runs (6 atoms, 48 k-points, spin-polarised, light settings): 3 to 16 s each on 4 vCPUs.", "PBEsol+U single point with band energies (6 atoms, 648 k-points, bands at 518 k-points, spin-polarised): 9 s on 16 vCPUs (AMD EPYC).", "PBEsol+U single point with band energies, 2 runs (6 atoms, 648 k-points, spin-polarised): 12 s (bands at 30 k-points) and 12 s (bands at 15 k-points) on 4 vCPUs (Intel Xeon).", "HSE06 DFPT permittivity and Born charges with their ground state (6 atoms, 300 k-points, further k-points of its own for the field's response, spin-polarised): 93 s on 32 vCPUs (AMD EPYC).", "Together these used 3.2 vCPU-hours."]}}